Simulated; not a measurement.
{"material": "amorphous SiO₂/largely crystalline HfO₂ with an oxide layer of 75% Ca and 25% Li", "family": "dipole layers between amorphous silica and largely crystalline hafnia", "design": {"dopant": "Ca", "codopant": "Li", "share": 25}, "added_cations_1e14_per_cm2": {"Ca": 5.44, "Li": 1.81}, "method": "Learned potentials made this structure. NEP89 quenched the two films, and PET-MAD relaxed them, and then, with every mass set to 25 u, melted the middle of the stack at 5000 K, held it at 3200 K for 4.5 ps, cooled it to 1400 K in 9 ps and then to 100 K, and relaxed it. r²SCAN at 500 eV (PAW, Γ point, dipole correction) then relaxed it for up to 12 steps, towards 0.12 eV/Å. Atoms tagged 0 stayed where the potentials put them, and those tagged 2 moved as one body. The undoped stacks' and crystalline oxides' values were calculated beforehand in the DFT code, with the same PAW files. A threshold shift is the vacuum step of a blank, which is the same stack with a layer of HfO₂, less this stack's.", "check_against_measurements": "This method missed its check: for six elements, differences between mean shifts were 0.32 V off, where 0.25 was allowed and predicting no change gives 0.44. That supports a large change's direction, and not its size. The other quantities are unchecked. No measured shift was compared for Ca. No measured shift was compared for Li.", "limits": "There is no silicon channel, gate metal or fixed charge, and the layer was put at the interface by hand. The potentials have no explicit long-range electrostatics. PET-MAD's energies favour large dipoles more than r²SCAN's do, so it probably exaggerates differences between layers. The slab's free faces can set its gap. The melt's height is fixed by an assumed volume for each oxide, which the added thickness mostly repeats.", "note": "This is one small glass. Its step scatters from glass to glass by 0.6 to 1.2 V, depending on the layer, so only the mean of many is a prediction. A state's shares are as the DFT code divides it among the atoms, and another division would give other shares.", "zero_of_the_shifts": "The blank only adds HfO₂ to HfO₂, which should shift nothing, yet its vacuum step lies 0.26 ± 0.05 V from that of the stack with no layer, for an unknown cause. So the zero of these shifts is unsure by about that much, and those from the blank were mostly more negative than the measured ones.", "threshold_shift_of_all_cells_V": {"mean": -0.834, "standard_error": 0.082, "cells": 124, "mean_from_the_stack_with_no_layer": -0.563}, "r2SCAN": {"vacuum_step_hafnia_less_silica_eV": 0.682, "slab_gap_eV": 3.694, "highest_filled_state_shares": {"O": 0.95, "Si": 0.0, "Hf": 0.05, "Li": 0.0, "Ca": 0.0}, "lowest_empty_state_shares": {"O": 0.7, "Si": 0.21, "Hf": 0.02, "Li": 0.03, "Ca": 0.04}, "threshold_shift_V": -1.429, "largest_force_left_eV_per_angstrom": 1.064, "dopants": {"Ca": {"effective_coordination_number": 4.29, "oxygen_bond_angstrom": 2.298, "share_of_its_oxygens_on_Si": 0.29, "share_of_its_oxygens_on_Hf": 0.71}, "Li": {"effective_coordination_number": 3.53, "oxygen_bond_angstrom": 1.96, "share_of_its_oxygens_on_Si": 1.0, "share_of_its_oxygens_on_Hf": 0.12}}, "Si_O_Si_bridges": 44, "oxygens_on_one_Si": 8, "O_O_bonds": 0}, "structure_from_the_learned_potentials": {"cell_angstrom": [10.5, 10.5, 28.0], "elements": "O Si Si O Si Si O O O O O O O O Si Si O Si O O Si O Si O O O O O O O O O Si Si Si Si O Si O O O O O O O O O Si Si Si O O Si O Si Si Si O O Si O Si O O O O O O O O Si O O O O Hf O Hf Hf O O Hf O O Hf O O O O O O O O O Hf O O O O Hf Hf O Hf Hf Hf O O Hf O Hf O O Hf Hf Hf O Hf O Hf Hf O Hf O O O O O O O O O O O O Hf O O Hf O O Hf Hf O O Li Ca O O Ca Ca Ca O O O Li O Ca O Ca", "tags": "001111010100100111101010100001111000001110011111100001000101111000001001212112212111211222221112121212211222212222211212111111122121111222211212111111111111111", "positions_angstrom": [[3.792, 8.636, 7.548], [7.759, 6.128, 5.814], [9.788, 0.966, 9.227], [5.055, 9.679, 12.099], [0.024, 8.731, 8.815], [1.593, 10.241, 10.812], [2.529, 9.743, 5.618], [4.018, 5.049, 9.695], [0.84, 8.974, 7.422], [9.854, 7.248, 8.916], [9.82, 1.981, 7.95], [0.315, 0.647, 5.93], [1.035, 8.81, 10.095], [5.934, 2.507, 5.524], [5.158, 8.145, 8.289], [5.803, 0.521, 11.704], [7.936, 3.258, 11.756], [3.148, 1.281, 8.948], [4.999, 1.766, 12.372], [5.305, 6.587, 7.906], [4.088, 2.946, 13.007], [7.894, 6.068, 7.426], [7.557, 6.398, 12.304], [7.062, 10.428, 5.478], [6.472, 3.177, 9.551], [6.581, 5.103, 5.366], [7.075, 1.338, 7.676], [5.059, 8.904, 5.241], [7.426, 7.683, 5.406], [5.206, 8.324, 9.867], [4.013, 7.126, 11.935], [6.078, 0.656, 10.135], [7.464, 4.125, 10.456], [0.003, 4.905, 5.953], [1.467, 10.311, 6.703], [2.9, 5.617, 5.748], [6.392, 8.9, 7.546], [5.436, 4.038, 5.832], [6.713, 5.359, 11.217], [6.632, 7.713, 12.089], [8.656, 1.444, 10.242], [0.161, 3.307, 5.8], [8.515, 2.015, 5.627], [9.092, 6.549, 11.967], [1.543, 10.129, 12.364], [0.635, 0.905, 10.113], [2.763, 2.762, 9.524], [8.518, 1.718, 11.832], [6.091, 1.7, 8.91], [7.073, 1.446, 6.058], [10.377, 5.223, 7.552], [4.625, 1.343, 8.256], [3.629, 8.592, 5.912], [8.65, 4.818, 9.535], [6.535, 8.962, 5.907], [9.963, 1.967, 6.33], [4.356, 5.309, 8.171], [3.527, 3.935, 11.827], [9.2, 5.596, 5.232], [2.809, 4.129, 10.386], [3.045, 0.18, 10.138], [5.143, 8.141, 11.523], [9.432, 9.922, 8.811], [1.372, 5.433, 5.28], [4.016, 4.548, 5.16], [2.956, 5.472, 7.373], [5.168, 4.098, 7.447], [2.117, 0.875, 7.777], [5.118, 3.877, 13.855], [3.246, 7.139, 5.34], [9.157, 5.873, 8.405], [7.282, 0.735, 12.395], [4.308, 7.555, 22.84], [2.75, 8.65, 17.002], [0.81, 10.37, 22.795], [5.991, 10.469, 18.622], [4.1, 6.074, 15.554], [0.81, 3.75, 21.305], [4.31, 9.001, 21.318], [9.623, 1.64, 12.918], [6.062, 5.165, 20.823], [9.336, 5.127, 15.145], [4.548, 6.591, 18.448], [0.518, 2.895, 15.405], [4.309, 3.749, 21.307], [6.108, 1.981, 18.683], [5.723, 2.037, 16.114], [6.062, 10.415, 20.833], [0.809, 5.115, 22.78], [7.808, 10.369, 22.794], [7.812, 5.116, 22.78], [2.56, 5.164, 20.824], [7.781, 4.006, 19.088], [4.358, 9.194, 19.24], [2.538, 9.975, 18.584], [7.807, 2.311, 22.836], [7.432, 5.782, 13.841], [7.807, 7.556, 22.838], [3.94, 0.831, 18.016], [6.059, 6.411, 22.41], [5.976, 5.167, 15.251], [4.308, 2.309, 22.838], [0.81, 9.003, 21.32], [9.58, 0.005, 18.528], [4.474, 2.675, 17.556], [2.56, 2.635, 21.022], [9.56, 7.888, 21.028], [7.81, 9.002, 21.319], [9.558, 10.415, 20.838], [6.131, 5.377, 18.8], [6.059, 7.888, 21.027], [2.559, 10.416, 20.835], [9.559, 6.41, 22.41], [9.558, 1.168, 22.419], [2.559, 6.411, 22.41], [0.723, 9.27, 19.224], [7.568, 2.603, 17.433], [0.81, 2.312, 22.834], [7.832, 8.07, 17.266], [6.059, 1.164, 22.417], [7.883, 6.582, 18.636], [9.681, 5.393, 18.739], [0.654, 6.526, 18.25], [1.128, 0.804, 17.749], [5.905, 4.3, 17.122], [4.458, 3.994, 19.204], [2.654, 3.543, 17.086], [9.559, 2.636, 21.024], [4.314, 10.367, 22.792], [9.713, 4.384, 17.009], [4.311, 5.115, 22.78], [9.075, 6.826, 16.055], [0.699, 3.943, 19.154], [9.508, 9.204, 17.014], [4.519, 7.642, 16.841], [9.56, 5.164, 20.822], [6.058, 2.636, 21.024], [7.808, 3.75, 21.305], [2.56, 7.89, 21.028], [0.547, 5.688, 14.258], [0.691, 2.757, 17.361], [2.559, 1.166, 22.418], [5.976, 9.068, 17.068], [0.81, 7.556, 22.839], [1.4, 5.69, 8.682], [0.632, 7.808, 16.52], [2.858, 2.477, 13.861], [7.684, 0.563, 17.421], [0.742, 6.573, 12.078], [6.789, 2.11, 14.263], [1.001, 1.239, 13.877], [7.728, 3.75, 15.44], [9.435, 2.01, 18.141], [6.447, 6.791, 16.33], [4.76, 5.506, 11.561], [1.503, 5.025, 10.424], [2.571, 5.342, 18.662], [7.799, 9.274, 19.144], [2.281, 4.38, 14.977]]}, "structure_after_r2SCAN": {"cell_angstrom": [10.5, 10.5, 28.0], "elements": "O Si Si O Si Si O O O O O O O O Si Si O Si O O Si O Si O O O O O O O O O Si Si Si Si O Si O O O O O O O O O Si Si Si O O Si O Si Si Si O O Si O Si O O O O O O O O Si O O O O Hf O Hf Hf O O Hf O O Hf O O O O O O O O O Hf O O O O Hf Hf O Hf Hf Hf O O Hf O Hf O O Hf Hf Hf O Hf O Hf Hf O Hf O O O O O O O O O O O O Hf O O Hf O O Hf Hf O O Li Ca O O Ca Ca Ca O O O Li O Ca O Ca", "tags": "001111010100100111101010100001111000001110011111100001000101111000001001212112212111211222221112121212211222212222211212111111122121111222211212111111111111111", "positions_angstrom": [[3.792, 8.636, 7.548], [7.759, 6.128, 5.814], [9.74, 0.989, 9.242], [5.058, 9.742, 12.126], [0.019, 8.763, 8.82], [1.561, 10.357, 10.845], [2.529, 9.743, 5.618], [4.005, 5.065, 9.698], [0.84, 8.974, 7.422], [9.884, 7.262, 8.88], [9.82, 1.981, 7.95], [0.315, 0.647, 5.93], [1.044, 8.899, 10.096], [5.934, 2.507, 5.524], [5.158, 8.145, 8.289], [5.754, 0.623, 11.742], [8.001, 3.352, 11.694], [3.13, 1.36, 8.922], [4.934, 1.836, 12.427], [5.305, 6.587, 7.906], [4.024, 3.095, 12.918], [7.894, 6.068, 7.426], [7.606, 6.487, 12.097], [7.062, 10.428, 5.478], [6.475, 3.194, 9.516], [6.581, 5.103, 5.366], [7.075, 1.338, 7.676], [5.059, 8.904, 5.241], [7.426, 7.683, 5.406], [5.194, 8.396, 9.852], [3.95, 7.228, 11.887], [6.049, 0.717, 10.173], [7.471, 4.158, 10.392], [0.003, 4.905, 5.953], [1.467, 10.311, 6.703], [2.9, 5.617, 5.748], [6.392, 8.9, 7.546], [5.436, 4.038, 5.832], [6.751, 5.468, 11.022], [6.611, 7.766, 12.045], [8.62, 1.417, 10.288], [0.161, 3.307, 5.8], [8.515, 2.015, 5.627], [9.107, 6.744, 11.697], [1.395, 10.236, 12.392], [0.604, 0.976, 10.094], [2.666, 2.893, 9.239], [8.495, 1.798, 11.874], [6.085, 1.712, 8.911], [7.073, 1.446, 6.058], [10.377, 5.223, 7.552], [4.625, 1.343, 8.256], [3.629, 8.592, 5.912], [8.702, 4.761, 9.478], [6.535, 8.962, 5.907], [9.963, 1.967, 6.33], [4.356, 5.309, 8.171], [3.166, 3.753, 11.677], [9.2, 5.596, 5.232], [2.683, 4.179, 10.239], [3.014, 0.362, 10.211], [5.119, 8.21, 11.506], [9.418, 9.941, 8.806], [1.372, 5.433, 5.28], [4.016, 4.548, 5.16], [2.956, 5.472, 7.373], [5.168, 4.098, 7.447], [2.117, 0.875, 7.777], [4.97, 4.376, 13.219], [3.246, 7.139, 5.34], [9.157, 5.873, 8.405], [7.229, 0.857, 12.448], [4.326, 8.075, 22.507], [2.788, 8.987, 16.528], [0.829, 10.889, 22.462], [5.988, 10.849, 18.19], [4.064, 6.168, 15.354], [0.828, 4.27, 20.972], [4.329, 9.521, 20.985], [9.607, 1.665, 12.952], [6.08, 5.684, 20.491], [9.383, 5.198, 14.852], [4.609, 7.074, 18.017], [0.355, 3.486, 15.134], [4.328, 4.269, 20.974], [6.127, 2.347, 18.249], [5.183, 3.075, 15.438], [6.08, 10.934, 20.501], [0.828, 5.635, 22.447], [7.826, 10.889, 22.462], [7.83, 5.636, 22.447], [2.578, 5.683, 20.491], [7.833, 4.505, 18.873], [4.363, 9.734, 18.869], [2.591, 10.367, 18.003], [7.826, 2.831, 22.503], [7.564, 5.769, 13.571], [7.826, 8.076, 22.506], [3.988, 1.241, 17.433], [6.077, 6.931, 22.077], [5.922, 5.138, 14.883], [4.326, 2.829, 22.505], [0.828, 9.523, 20.988], [9.642, 0.245, 18.138], [4.455, 3.162, 17.239], [2.579, 3.154, 20.69], [9.578, 8.408, 20.696], [7.828, 9.522, 20.986], [9.577, 10.935, 20.506], [6.13, 5.849, 18.487], [6.077, 8.408, 20.694], [2.577, 10.936, 20.503], [9.577, 6.93, 22.077], [9.576, 1.688, 22.086], [2.578, 6.931, 22.077], [0.791, 9.779, 18.83], [7.754, 3.113, 17.232], [0.828, 2.831, 22.502], [7.812, 8.287, 16.678], [6.077, 1.684, 22.084], [7.848, 7.078, 18.245], [9.668, 5.895, 18.43], [0.66, 6.932, 17.776], [1.168, 1.193, 17.081], [6.16, 4.674, 16.892], [4.466, 4.5, 18.845], [2.552, 3.899, 16.885], [9.577, 3.156, 20.692], [4.332, 10.887, 22.459], [9.514, 4.64, 16.848], [4.329, 5.635, 22.448], [9.054, 6.974, 15.724], [0.665, 4.412, 18.823], [9.472, 9.486, 16.554], [4.558, 7.89, 16.284], [9.579, 5.683, 20.49], [6.076, 3.156, 20.691], [7.827, 4.27, 20.973], [2.578, 8.409, 20.695], [0.552, 6.06, 14.054], [0.64, 3.166, 17.118], [2.578, 1.686, 22.085], [5.999, 9.387, 16.623], [0.828, 8.075, 22.506], [1.384, 5.888, 8.554], [0.599, 8.01, 15.881], [2.859, 2.673, 13.904], [7.552, 1.192, 16.549], [0.777, 6.803, 11.874], [6.81, 1.758, 14.618], [1.012, 1.443, 14.001], [7.749, 3.783, 15.148], [9.461, 2.23, 17.983], [6.404, 7.069, 15.706], [4.727, 5.533, 11.608], [1.448, 5.177, 10.228], [2.574, 5.829, 18.314], [7.806, 9.884, 18.703], [2.334, 4.732, 14.726]]}, "run_times": ["melt and quench of 2 cells with the learned potential PET-MAD, 64 runs (159 atoms): 1,928 to 5,851 s each on 4 vCPUs (AMD EPYC, Intel Xeon).", "r²SCAN relaxation, 124 runs (159 atoms): 124 to 1,254 s each on 16 vCPUs (AMD EPYC, Intel Xeon).", "HSE06 single point, 4 runs (159 atoms): 362 to 1,818 s each on 16 vCPUs (AMD EPYC, Intel Xeon)."]}